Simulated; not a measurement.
{"formula": "Na2MnSiO4(CO3)", "space_group": "P2_1/m", "property": "refractive index and optical absorption", "method": {"name": "r²SCAN+U by independent particles, moved to HSE06's gap, without excitons, local fields, phonons or spin–orbit coupling", "program": "dft", "known_error": "We have no test on magnets, and in our tests on 54 other crystals with direct gaps over 1.2 eV, it missed the refractive index measured below the gap by 3% on average."}, "notes": ["In a magnet one shift for all transitions is crude, and those within an ion's own shell, which colour many such crystals, are missing.", "The onsets share the error of HSE06's gap. In our tests on 44 magnetic insulators of 3d metals, HSE06 missed the measured gap, mostly an edge of absorption, by 0.7 eV on average, and was usually too wide.", "The remaining notes are on the crystal's structure and ground state.", "In our tests on oxides, the gap in r²SCAN with a U missed measured ones by 0.5 eV on average, and was about as often too wide as too narrow.", "r²SCAN+U can choose the wrong magnetic order, or give one to a crystal that really has none."], "values": {"refractive_index_at_long_wavelengths": 1.8, "electronic_permittivity": 3.23, "refractive_index_at_589_nm": 1.86, "refractive_index_at_589_nm_by_polarisation": {"at 12° from a": 1.79, "along b": 1.83, "at 10° from c": 1.97}, "birefringence_at_long_wavelengths": 0.139, "birefringence_at_589_nm": 0.175, "abbe_number": 15, "onset_of_direct_absorption_at_1_per_μm_eV": 3.44, "onset_above_band_gap_eV": 0.02, "onset_of_direct_absorption_at_10_per_μm_eV": 3.78, "direct_absorption_at_589_nm_per_μm": 0, "efficiency_of_an_ideal_solar_cell_0.5_μm_thick_by_direct_absorption_percent": 1.3}, "structure": {"cell": {"a": 5.12, "b": 6.363, "c": 8.881, "beta": 92.05}, "sites": [["Na", "4f", 0.2411, 0.0146, 0.2593], ["Mn", "2e", 0.2071, 0.25, 0.8475], ["Si", "2e", 0.7146, 0.25, 0.071], ["C", "2e", 0.2799, 0.25, 0.5809], ["O", "2e", 0.0503, 0.25, 0.6394], ["O", "2e", 0.3199, 0.25, 0.4449], ["O", "2e", 0.3971, 0.25, 0.0325], ["O", "2e", 0.4663, 0.25, 0.6863], ["O", "2e", 0.8665, 0.25, 0.9135], ["O", "4f", 0.2074, 0.5454, 0.8281]], "relaxed_in": "r²SCAN+U (U = 1.7 eV on Mn)", "starting_structure": "a calculated one from the Materials Project"}, "ground_state": {"method": "r²SCAN+U", "program": "dft", "energy_above_hull_meV_per_atom": 32, "magnetic_order": "antiferromagnetic"}, "notes_on_the_results": {"notes": ["Every transition is moved up by 1.18 eV, which makes the least direct gap 3.42 eV, as in HSE06. That is also its band gap, to within 0.02 eV.", "The transition across r²SCAN+U's least direct gap is weak: its Kane energy 2|p|²/m is 0.03 eV, as a mean over polarisations. The first transition at that point whose mean Kane energy is 1 eV or more lies 1.50 eV higher.", "Some polarisation reaches 1 per μm at 3.42 eV, and at 3.61 eV all of them do, a spread of 0.19 eV. The first polarisation lies nearly perpendicular to the ac plane and the last at 24° from a, 62° apart. In between, the strongest absorption falls back to 1.6 per μm, at 3.57 eV.", "Up to 10 eV, the mean ε₂, smoothed by 0.1 eV, has peaks of 2.7 at 4.3 eV, 2.7 at 4.9 eV, 2.1 at 6.6 eV and 2.9 at 9.3 eV."]}, "run_times": {"this_property": ["HSE06 single point with band energies (48 atoms, 18 k-points, bands at 8 k-points, spin-polarised): 83 s on 32 vCPUs (Intel Xeon).", "r²SCAN+U single point with independent-particle optics (48 atoms, 72 k-points, 36-point k-mesh for the optics, 316 bands, k·p interpolation between the k-points, spin-polarised): 3.4 min on 16 vCPUs (Intel Xeon).", "r²SCAN+U single point with independent-particle optics (48 atoms, 72 k-points, 1 k-point for the optics, 85 empty bands, spin-polarised): 1.8 min on 16 vCPUs (Intel Xeon).", "Together these used 2.1 vCPU-hours."]}}